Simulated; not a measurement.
{"formula": "ZrRh6Al5", "space_group": "Cmmm", "property": "relaxed structure and formation energy", "method": {"name": "r²SCAN", "program": "dft", "known_error": "On alloys and other crystals with few anions or none in our tests, it missed measured formation enthalpies by 0.05 eV per atom and volumes by 1.5% on average. Its competing phases and elements may have used any of our builds. Put on one zero, their energies agreed within 0.13 meV per atom in nine of ten, but about one magnetic run in fifty ended in another state."}, "notes": ["A learned potential took the relaxation's first steps, and DFT finished it. No distortion of lower symmetry was looked for, except any that an order of spins or orbitals brings, so the crystal may be unstable against one.", "The hull is built from a list of measured and predicted phases of these elements, in the same method. Most of those were relaxed by a learned potential and then loosely by DFT, which in a few left the potential's cell as it was.", "In our tests the cohesive energies of 22 transition metals missed by 0.4 eV per atom on average, and a compound carries its elements' errors in proportion.", "The states at the Fermi level are averaged over about 0.1 eV.", "A label such as Rh1 counts that element's sites, in the structure's order.", "The formation energy is relative to ω-Zr (lower in r²SCAN than its usual form), fcc Rh and fcc Al.", "Our list of phases has no other structure of this formula, so none was compared."], "structure": {"cell": {"a": 4.227, "b": 12.687, "c": 6.278}, "sites": [["Zr", "2a", 0, 0, 0], ["Rh", "4l", 0, 0.5, 0.2632], ["Rh", "8n", 0, 0.1695, 0.2573], ["Al", "2d", 0, 0, 0.5], ["Al", "4i", 0, 0.3287, 0], ["Al", "4j", 0, 0.3344, 0.5]], "relaxed_in": "r²SCAN", "before_relaxation": {"source": "a calculated one from the Alexandria database", "space_group": "Cmmm", "cell": {"a": 4.274, "b": 12.803, "c": 6.301}, "sites": [["Zr", "2a", 0, 0, 0], ["Rh", "4l", 0, 0.5, 0.2633], ["Rh", "8n", 0, 0.1701, 0.2566], ["Al", "2d", 0, 0, 0.5], ["Al", "4i", 0, 0.3301, 0], ["Al", "4j", 0, 0.3347, 0.5]]}}, "values": {"formation_energy_eV_per_atom": -1.097, "energy_above_hull_meV_per_atom": 28, "cohesive_energy_eV_per_atom": 5.79, "band_gap_eV": 0.0, "states_at_fermi_level_per_eV_per_atom": 0.29, "unenhanced_sommerfeld_coefficient_mJ_per_K2_per_mol_of_atoms": 0.67, "density_g_per_cm3": 8.32, "volume_Å3_per_atom": 14.03, "magnetic_order": "none", "dimensions_of_bonding": 3, "is_polar": false, "nearest_neighbours_Å": {"Rh–Al": 2.57, "Zr–Rh": 2.68}, "neighbours": {"Zr": "8 Rh (4 at 2.68 and 4 at 2.69 Å) and 6 Al (4 at 3.03 and 2 at 3.14 Å)", "Rh1": "6 Al (2 at 2.57, 2 at 2.58 and 2 at 2.73 Å), 2 Zr at 2.68 Å and 5 Rh (1 at 2.97 and 4 at 3.02 Å)", "Rh2": "7 Al at 2.59 to 2.66 Å, 1 Zr at 2.69 Å and 5 Rh (2 at 2.94, 2 at 3.02 and 1 at 3.05 Å)", "Al1": "8 Rh (4 at 2.58 and 4 at 2.64 Å), 4 Al at 2.98 Å and 2 Zr at 3.14 Å", "Al2": "8 Rh (2 at 2.59, 4 at 2.66 and 2 at 2.73 Å), 2 Al at 2.91 Å and 2 Zr at 3.03 Å", "Al3": "8 Rh (2 at 2.57, 2 at 2.59 and 4 at 2.61 Å) and 4 Al (2 at 2.98 and 2 at 3.01 Å)"}, "lowest_mixture_of_other_formulas": [{"formula": "RhAl", "space_group": "Pm-3m", "share_of_atoms": 0.667, "formation_energy_eV_per_atom": -1.167, "structure_is_from": "the Materials Project"}, {"formula": "Rh2ZrAl", "space_group": "I4/mmm", "share_of_atoms": 0.333, "formation_energy_eV_per_atom": -1.044, "structure_is_from": "OQMD"}], "energy_above_that_mixture_meV_per_atom": 28}, "notes_on_the_results": {"notes": ["No lower state came from starting with parallel spins."]}, "run_times": {"relaxation_and_ground_state": ["The learned potential PET-MAD, first guess at the structure, which DFT may not use (12 atoms): 11 s on 4 vCPUs (AMD EPYC).", "r²SCAN single point, 4 runs (12 atoms): from 9 s (192 k-points, light settings) to 21 s (192 k-points, spin-polarised, light settings) on 4 vCPUs (AMD EPYC), summing to 62 s.", "r²SCAN single point (12 atoms, 540 k-points): 9 s on 16 vCPUs (AMD EPYC).", "r²SCAN relaxation (12 atoms, 216 k-points, 6 steps): 13 s on 16 vCPUs (AMD EPYC).", "r²SCAN single point with band energies (12 atoms, 270 k-points, bands at 220 k-points): 8 s on 16 vCPUs (AMD EPYC).", "Together these used 13 vCPU-minutes."]}}